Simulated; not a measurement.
{"formula": "Cs3PrNd2Te6", "space_group": "C2/m", "property": "orbital make-up of the electronic states", "method": {"name": "r²SCAN+rVV10, with Löwdin's projections of the states", "program": "our DFT code", "known_error": "In our tests on 61 crystals, our DFT code and VASP agreed within 0.05 eV on a centre and 1 point on a share nine times in ten, but another choice of orbitals often changes a share by 10 to 60% of itself, and typically moves a centre by 0.1 eV, or by 0.3 for an early metal's d and 0.7 for a metal's p."}, "notes": ["Our DFT code projects the states on free atoms' orbitals, made orthogonal by Löwdin's method, and our own script averages over energy, so counts and shares are approximate.", "A shell's centre is the mean energy of the middle 80% of its filled states, over all its element's atoms, and its marks are the means around their 10% and 90% points. Its count includes its share of the bonds, so a formally empty shell has one too.", "Energies are from the valence-band top, and states are counted down to −17 eV. A shell may have gaps between its marks, so its centre is a mean and needn't be a level. Weight in a distant band can pull a mark far out, and the centre too.", "The shares of the highest filled and the lowest empty state are means over any states that are degenerate with them. Those within 0.3 eV can differ, since a flatter band nearby can outweigh that state.", "The rest of the states lies in shells that aren't named, such as most elements' outer s, or in no orbital, as between the atoms. Most metals' empty p shells aren't projected on, so their neighbours' counts and shares take in part of that weight.", "The empty d shell of Cs isn't projected on, so the other atoms' shares take in part of that weight.", "The d shells of Pr and Nd are wide enough to take in part of the neighbours' states, so their weight in the filled states can be too high.", "These states are calculated without spin–orbit coupling, which would split Cs 5p and Te 5p.", "The remaining notes are on the crystal's structure and ground state.", "Pr and Nd are calculated as trivalent, with their 4f electrons held in the core, so those moments and levels are left out. Their PAW files are pslibrary's, regenerated with an added f projector that was set by agreement with VASP.", "The gap in r²SCAN+rVV10 is typically 20 to 30% too narrow, by our tests.", "With spin–orbit coupling a gap in r²SCAN+rVV10 is usually too narrow, so it needn't be nearer the real one than the gap without.", "The ground state's values with spin–orbit coupling are our DFT code's without it, plus the changes that VASP finds in r²SCAN, since our DFT code can't add it with our PAW files that hold 4f electrons in the core."], "caution": "The crystal's structure or ground state is in some doubt; see the notes after the results.", "values": {"filled_shells": {"Cs 5p": {"electrons_per_atom": 6.0, "centre_eV": -8.5, "lower_mark_eV": -8.9, "upper_mark_eV": -8.3}, "Pr 5d": {"electrons_per_atom": 1.8, "centre_eV": null, "lower_mark_eV": null, "upper_mark_eV": -1.1}, "Nd 5d": {"electrons_per_atom": 1.8, "centre_eV": null, "lower_mark_eV": null, "upper_mark_eV": -1.1}, "Te 5s": {"electrons_per_atom": 1.7, "centre_eV": -10.0, "lower_mark_eV": -10.3, "upper_mark_eV": -9.1}, "Te 5p": {"electrons_per_atom": 4.8, "centre_eV": -1.44, "lower_mark_eV": -2.4, "upper_mark_eV": -0.6}}, "shares_within_0.3_eV_of_the_valence_band_top_percent": {"Te 5p": 94, "Nd 5d": 3, "Pr 5d": 1, "the rest": 2}, "shares_within_0.3_eV_of_the_conduction_band_bottom_percent": {"Nd 5d": 48, "Pr 5d": 26, "Te 5p": 7, "the rest": 19}, "shares_of_the_highest_filled_state_percent": {"Te 5p": 99, "the rest": 1}, "shares_of_the_lowest_empty_state_percent": {"Nd 5d": 48, "Pr 5d": 26, "Te 5p": 5, "the rest": 21}}, "structure": {"cell": {"a": 8.027, "b": 13.903, "c": 9.277, "beta": 106.76}, "sites": [["Cs", "2a", 0, 0, 0], ["Cs", "4g", 0, 0.334, 0], ["Pr", "2d", 0, 0.5, 0.5], ["Nd", "4h", 0, 0.1667, 0.5], ["Te", "4i", 0.2307, 0, 0.6975], ["Te", "8j", 0.2335, 0.3324, 0.6978]], "relaxed_in": "r²SCAN+rVV10", "starting_structure": "a calculated one from the Alexandria database"}, "ground_state": {"method": "r²SCAN+rVV10", "program": "our DFT code", "energy_above_hull_meV_per_atom": 0, "magnetic_order_without_4f_moments": "none"}, "notes_on_the_results": {"notes": ["Part of Pr 5d lies far down, among the s bands, which pull its lower mark down to −7.8 eV, and can pull its centre too, which comes out at −2.06 eV, so neither is given as a value.", "Part of Nd 5d lies far down, among the s bands, which pull its lower mark down to −7.8 eV, and can pull its centre too, which comes out at −2.07 eV, so neither is given as a value.", "The highest energy at which Cs 5p holds most of the states is −8.12 eV, and the next band begins 5.20 eV above that.", "The remaining notes are on the crystal's structure and ground state.", "The ground state's band edges weren't searched for again with spin–orbit coupling, so its gap with that may be too wide."]}, "run_times": {"this_property": ["Our DFT code, r²SCAN+rVV10 single point with density of states (12 atoms, 48 k-points, 567-point k-mesh for the density of states): 35 s on 16 vCPUs (AMD EPYC)."]}}